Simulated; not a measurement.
{"formula": "Be2PN3", "space_group": "Cmc2_1", "property": "lattice thermal conductivity", "of": {"temperature_K": 300}, "method": {"name": "the phonons' Boltzmann equation with three-phonon, four-phonon and isotope scattering, and wave-like tunnelling between branches, on forces from r²SCAN", "program": "The DFT code, phono3py 4.13 and FourPhonon 1.3, with our own scripts for the force constants", "known_error": "In our test of r²SCAN near 300 K on 44 crystals that are bonded in three dimensions, it lay typically 13% above single crystals' measured values and 50% above polycrystals', and one in ten was off by a factor of 2."}, "notes": ["The crystal is taken as perfectly ordered, and any mixing of its elements on one kind of site, as in a solid solution, would usually lower the conductivity, and greatly if their masses differ widely.", "The conductivity is a mean over directions, for the perfect lattice as it is at 0 K, whether or not that survives to this temperature.", "The force constants were fitted to the forces in 118 randomly displaced supercells, with Born charges found by perturbation theory with r²SCAN.", "The strongest bonds set the cubic forces' share, which says little of a loosely held atom.", "The carriers' medians are weighted by the heat that each mode carries, and that of the free path needn't be the product of the other two. These medians follow whichever modes still carry the heat, so more scattering can raise them.", "Branches are counted from the lowest at each wavevector.", "The phonons' mesh has 810 wavevectors, and a listed mode's share of the heat is that of all its equivalent wavevectors together. The modes nearest Γ also stand for the longer waves that the mesh misses, so their shares, and those of the lowest frequencies, depend on the mesh.", "The grains' walls are taken to scatter every phonon. The values by axis within one grain have the bulk crystal's tunnelling.", "An element's sites are numbered in the order in which the structure lists them.", "Wavevectors q are in the reciprocal axes of the conventional cell.", "The remaining notes are on the crystal's structure and ground state.", "The gap in r²SCAN is typically 20 to 30% too narrow, by our tests."], "structure": {"cell": {"a": 8.428, "b": 4.873, "c": 4.564}, "sites": [["Be", "8b", 0.1714, 0.1613, 0], ["P", "4a", 0, 0.3236, 0.484], ["N", "4a", 0, 0.3509, 0.8554], ["N", "8b", 0.16, 0.1733, 0.3794]], "relaxed_in": "r²SCAN", "starting_structure": "a calculated one, made by putting other elements into a structure from the Materials Project or the Crystallography Open Database and relaxing it with the learned potential PET-OMat"}, "values": {"conductivity_W_per_m_K": 110, "conductivity_by_axis_W_per_m_K": {"a": 96, "b": 110, "c": 140}, "isotopically_pure_conductivity_W_per_m_K": 110, "conductivity_in_100_nm_grains_W_per_m_K": 50, "conductivity_by_axis_within_one_100_nm_grain_W_per_m_K": {"a": 42, "b": 47, "c": 62}, "frequency_below_which_heat_is_carried_in_100_nm_grains_cm-1": {"50%": 280, "90%": 524}, "percent_of_heat_by_the_lowest_three_branches_in_100_nm_grains": 60, "lattice_thermal_diffusivity_mm2_per_s": 44, "isochoric_heat_capacity_MJ_per_m3_K": 2.59, "heat_carriers": {"median_free_path_nm": 130, "median_speed_km_per_s": 7.0, "median_lifetime_ps": 17, "percent_of_heat_capacity_that_carries_half_the_heat": 2.5}, "frequency_below_which_heat_is_carried_cm-1": {"50%": 206, "90%": 461}, "percent_of_heat_by_frequency_cm-1": {"0 to 100": 18, "100 to 200": 30, "200 to 300": 26, "300 to 400": 11, "400 to 500": 8, "500 to 600": 5, "over 600": 2}, "percent_of_heat_by_branch": {"1": 29, "2": 29, "3": 20, "4": 3, "5": 4, "6": 2, "7 to 36": 14}, "modes_that_carry_the_most_heat": [{"branch": 2, "at": "q = (0, 0, 1/9)", "equivalent_wavevectors": 2, "frequency_cm-1": 60, "speed_km_per_s": 7.3, "lifetime_ps": 220, "percent_of_heat": 2.2}, {"branch": 1, "at": "q = (1/5, 1/9, 1/9)", "equivalent_wavevectors": 8, "frequency_cm-1": 104, "speed_km_per_s": 7.5, "lifetime_ps": 63, "percent_of_heat": 1.9}, {"branch": 1, "at": "q = (0, 1/9, 0)", "equivalent_wavevectors": 2, "frequency_cm-1": 57, "speed_km_per_s": 7.5, "lifetime_ps": 200, "percent_of_heat": 1.9}, {"branch": 3, "at": "q = (0, 1/9, 1/9)", "equivalent_wavevectors": 4, "frequency_cm-1": 134, "speed_km_per_s": 12, "lifetime_ps": 38, "percent_of_heat": 1.6}, {"branch": 2, "at": "q = (1/5, 1/9, 0)", "equivalent_wavevectors": 4, "frequency_cm-1": 86, "speed_km_per_s": 7.7, "lifetime_ps": 83, "percent_of_heat": 1.5}, {"branch": 1, "at": "q = (1/5, 0, 0)", "equivalent_wavevectors": 2, "frequency_cm-1": 57, "speed_km_per_s": 7.2, "lifetime_ps": 150, "percent_of_heat": 1.4}, {"branch": 2, "at": "q = (1/5, 1/9, 1/9)", "equivalent_wavevectors": 8, "frequency_cm-1": 113, "speed_km_per_s": 8.2, "lifetime_ps": 38, "percent_of_heat": 1.4}, {"branch": 3, "at": "q = (1/5, 1/9, 1/9)", "equivalent_wavevectors": 8, "frequency_cm-1": 161, "speed_km_per_s": 11, "lifetime_ps": 19, "percent_of_heat": 1.3}], "heat_capacity_weighted_anharmonic_linewidth_percent_of_frequency": 0.2, "cubic_forces_at_classical_thermal_displacements_percent_of_harmonic": 11, "four_phonon_percent_of_heat_carrying_phonons_scattering": 3, "tunnelling_percent_of_conductivity": 0}, "ground_state": {"method": "r²SCAN", "program": "dft", "energy_above_hull_meV_per_atom": 0, "magnetic_order": "none"}, "notes_on_the_results": {"notes": ["The conductivity would be 4% higher without four-phonon scattering, and 2% lower in the relaxation-time approximation.", "Our own correction for the longest sound waves, which phono3py's mesh samples poorly, gives 11% of the conductivity.", "By the fitted force constants, the lowest optical mode at Γ is 331 cm⁻¹, moving the atoms mostly along a, with 44% of its kinetic energy on N (36% on N2), 40% on P and 16% on Be; and the lowest mode of the waves that double the cell, at q = (0, 0, 1/2), is 234 cm⁻¹, moving the atoms mostly along a, with 45% of its kinetic energy on N (31% on N2 and 14% on N1), 37% on P and 18% on Be.", "A separate calculation of its harmonic spectrum, by frozen waves, found no imaginary mode at its own wavevectors."]}, "run_times": {"this_property": ["Drawing of randomly displaced supercells: 2 s on 4 vCPUs (Intel Xeon).", "r²SCAN single point, 14 runs (60 atoms): from 6 s to 9 s (both of those: 12 k-points) on 16 vCPUs, summing to 1.8 min.", "r²SCAN single point, 108 runs: from 6 s (36 atoms, 12 k-points) to 22 s (48 atoms, 12 k-points) on 4 vCPUs (AMD EPYC), summing to 22 min.", "r²SCAN DFPT permittivity and Born charges with their ground state (12 atoms, 90 k-points, further k-points of its own for the field's response): 6 s on 16 vCPUs (AMD EPYC).", "phono3py and FourPhonon, phonon Boltzmann transport with three-phonon scattering and randomly sampled four-phonon processes, after a fit of force constants to given forces (12 atoms, 810 three-phonon q-points): 4.3 min on 16 vCPUs (Intel Xeon).", "Together these used 3.1 vCPU-hours."]}}